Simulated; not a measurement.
{"formula": "Nd2Mo2O7", "space_group": "I4_1/a", "property": "band gap and magnetic moments under pressure", "method": {"name": "r²SCAN+U (U = 2.7 eV on Mo), from cells of slightly less and more volume with the shape and atoms relaxed, at 0 K", "program": "our DFT code", "known_error": "In our tests of r²SCAN on nine mostly stiff crystals without moments, the gap's dE/d ln V was on average 1.0 eV from the measured one and its dE/dP 7 meV per GPa, though a soft crystal's error per GPa can be many times that, and those tests say nothing of a magnet's slopes; none of those tests used our PAW files with 4f in the core."}, "notes": ["With 4f held in the core, the band edges are those of the other electrons, and the real crystal may have a 4f level between them.", "The remaining notes are on the crystal's structure and ground state.", "Nd is calculated as trivalent, with its 4f electrons held in the core, so their moment and levels are left out. Its PAW file is pslibrary's, regenerated with an added f projector that was set by agreement with VASP.", "The gap in r²SCAN+U may be too narrow, but a U on Mo or W can also open a gap in a crystal that is really a metal.", "r²SCAN+U can choose the wrong magnetic order, or give one to a crystal that really has none.", "With a U, an order of the d orbitals can distort a crystal far more than it really does."], "structure": {"origin_choice": 2, "cell": {"a": 7.445, "c": 10.508}, "sites": [["Nd", "8c", 0, 0, 0], ["Mo", "8d", 0, 0, 0.5], ["O", "4a", 0, 0.25, 0.125], ["O", "8e", 0, 0.25, 0.4189], ["O", "16f", 0.2063, 0.0412, 0.6318]], "relaxed_in": "r²SCAN+U (U = 2.7 eV on Mo)", "starting_structure": "a calculated one from the Materials Project"}, "values": {"gap_slope_with_pressure_meV_per_GPa": -12.4, "gap_slope_with_log_volume_eV": 2.37, "least_direct_gap_slope_with_log_volume_eV": 1.37, "log_moment_slope_with_log_volume": 0.17, "hydrostatic_bulk_modulus_GPa": 191}, "ground_state": {"method": "r²SCAN+U", "program": "our DFT code", "energy_above_hull_meV_per_atom": 0, "band_gap_eV": 0.79, "magnetic_order_without_4f_moments": "ferromagnetic"}, "notes_on_the_results": {"notes": ["With 2% less and more volume (steps of 0.02 in ln V), and the shape and atoms relaxed, in the same magnetic order, the pressure changes by +3.99 and −3.65 GPa, which is a bulk modulus of 191 GPa. Each 1% of volume changes a by 0.33% and c by 0.34%.", "The r²SCAN+U gap changes by −48 meV when squeezed and by +47 meV when stretched, so dE/d ln V is 2.37 eV and dE/dP is −12.4 meV per GPa.", "The least direct gap changes by −28 meV when squeezed and by +27 meV when stretched, so its dE/d ln V is 1.37 eV and its dE/dP is −7.2 meV per GPa.", "The integral of the spin density's size, which is 0.38 μB per atom, changes by −0.33% when squeezed and by +0.36% when stretched, so d ln m/d ln V is 0.17. The net moment doesn't change.", "The remaining notes are on the crystal's structure and ground state.", "The crystal's relaxation began in space group Fd-3m with 22 atoms in the primitive cell, and didn't keep that symmetry.", "The gap depends on the magnetic order: on the k-points of the final runs in r²SCAN+U, an order with opposed spins at +15.4 meV per Mo has a gap about 0.3 eV wider than the given order's."]}, "run_times": {"this_property": ["Our DFT code, r²SCAN+U relaxation in a fixed cell, 5 runs (22 atoms, 5×5×5 k-mesh, spin-polarised): from 14 s (1 step) to 35 s (5 steps) on 16 vCPUs (AMD EPYC), summing to 2.1 min.", "Our DFT code, r²SCAN+U single point with band energies, 3 runs (22 atoms, 5×5×5 k-mesh, bands at 18 k-points, spin-polarised): 15 to 16 s each on 16 vCPUs (AMD EPYC), summing to 47 s.", "Together these used 46 vCPU-minutes."]}}